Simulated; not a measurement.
{"material": "amorphous B₅₈Si₃₅Al₇ oxide", "family": "silicate glasses and oxynitrides", "design": {"base": "B", "second": "Si", "second_percent": 35, "third": "Al", "third_percent": 7, "fourth": null, "fourth_percent": 0, "nitrogen": 0}, "nominal_atomic_percent": {"Al": 2.62, "B": 21.68, "O": 62.62, "Si": 13.08}, "method": "One cell of this glass, which learned potentials quenched from the melt and DFT then relaxed. One cell's values scatter about the glass's. Springs kept the hot anions from pairing. So fast a quench leaves more disorder than a real glass has, and the composition may really crystallise or unmix. VASP then calculated the cells in r²SCAN+rVV10 at one k-point, without spin. A cell counts as relaxed if no force is over 0.15 eV/Å. A learned potential proposes how the ions follow a strain or a field, and directions in which it slides are pinned. That can leave one cell's modulus a fifth too high. The moduli are Voigt's averages, an upper bound. Neighbours are counted within 1.32 times the cation's usual distance to its three nearest anions, and their means are over the cations. The mean bond length averages each kind of bond's median. The formation energy is from the elements' crystals and molecules, whose runs had their own cutoff and k-meshes, with no correction. The electrons' responses are plain r²SCAN's. The spectrum is of independent electrons on a finer mesh, with the empty bands raised by HSE06's shift. Tauc's line is fitted where α is 30,000 to 200,000 per cm, and no gap is given where it ends well below the cells' lowest transitions. The index is at 633 nm, from ε∞ in a finite field, with that spectrum's dispersion.", "check_against_measurements": {"summary": "Against measurements on dense films and bulk glasses of oxides and oxynitrides, this method's mean error, and its root-mean-square error in a change, were: density 1% low and 5% (45 cases); Young's modulus 18% low and 21% (29 cases); index 1% high and 3% (34 cases); dielectric constant κ 3% low and 37% (76 cases); Tauc gap 13% low and 23% (31 cases, and 1 with no value). Over amorphous materials of all sorts, they were 1% high and 2% for 50 bond lengths, and 1% high and 13% for 53 coordination numbers. No formation energy or thermal conductivity was compared.", "properties": {"density": {"bar": "met", "least_change_taken_as_resolved": "12%"}, "Young's modulus": {"bar": "missed, with an error in a change of 21% (23% among films), against a bar of 11% and 64% for predicting no change", "least_change_taken_as_resolved": "26%"}, "refractive index": {"bar": "missed, with an error in a change of 4.1% among films, against a bar of 3.5% and 19% for predicting no change", "least_change_taken_as_resolved": "7%"}, "dielectric constant κ": {"bar": "missed, with an error in a change of 37% (45% among films), against a bar of 15% and 90% for predicting no change", "least_change_taken_as_resolved": "57%"}, "Tauc gap": {"bar": "missed, with an error in a change of 23%, against a bar of 9% and 39% for predicting no change", "least_change_taken_as_resolved": "26%"}, "mean bond length": {"bar": "missed, with an error in a change of 2.7% among films, against a bar of 2% and 22% for predicting no change", "least_change_taken_as_resolved": "4%"}, "mean coordination number": {"bar": "missed, with an error in a change of 13% (15% among films), against a bar of 10% and 69% for predicting no change", "least_change_taken_as_resolved": "17%"}}}, "atoms_in_the_cell": {"Al": 3, "B": 21, "O": 62, "Si": 13}, "density_g_per_cm3": 2.021, "youngs_modulus_gpa": 38.798, "mean_coordination": 3.459, "mean_bond_length_angstrom": 1.502, "formation_energy_ev_per_atom": -2.728, "static_dielectric_constant": 3.632, "refractive_index": 1.461, "tauc_gap_ev": 7.805, "bulk_modulus_gpa": 27.633, "shear_modulus_gpa": 15.323, "electronic_dielectric_constant": 2.111, "hse06_gap_between_levels_at_gamma_ev": 6.852, "failures": [], "structure_from_the_learned_potential": {"cubic_cell_side_angstrom": 11.074, "positions_angstrom": {"Al": [[6.228, 2.471, 10.08], [10.259, 6.501, 8.362], [5.479, 6.651, 10.923]], "B": [[7.673, 10.975, 5.39], [5.518, 5.653, 5.068], [2.232, 3.741, 1.533], [3.727, 5.98, 9.323], [8.249, 2.074, 6.31], [3.151, 3.785, 10.049], [0.962, 2.795, 6.468], [3.498, 1.862, 0.688], [5.747, 10.799, 9.252], [2.064, 0.157, 4.488], [2.036, 8.659, 0.346], [6.73, 9.611, 7.201], [8.424, 8.034, 6.42], [10.059, 2.067, 7.795], [10.603, 7.492, 5.698], [5.397, 1.625, 1.776], [1.004, 1.803, 2.871], [4.945, 4.265, 8.441], [1.356, 8.974, 4.954], [10.008, 1.268, 1.652], [4.297, 9.6, 0.061]], "O": [[4.221, 7.133, 9.791], [2.303, 2.625, 6.331], [4.262, 5.39, 8.161], [7.658, 3.423, 9.993], [0.544, 5.807, 7.539], [6.513, 5.727, 9.922], [10.694, 7.764, 9.422], [6.778, 5.924, 4.606], [6.157, 0.993, 9.168], [7.635, 8.56, 7.366], [6.248, 8.204, 3.286], [5.219, 10.255, 10.407], [5.153, 4.345, 5.225], [1.44, 10.07, 4.142], [0.27, 1.969, 7.307], [8.995, 5.485, 8.887], [9.099, 2.759, 7.099], [4.667, 6.69, 5.331], [2.986, 9.469, 10.844], [6.697, 10.231, 5.98], [8.445, 0.725, 6.172], [3.153, 3.254, 0.534], [3.268, 1.051, 10.733], [0.361, 3.815, 5.793], [2.872, 0.152, 5.586], [8.409, 6.863, 2.721], [2.3, 5.593, 5.504], [2.192, 5.024, 1.827], [7.197, 10.078, 1.688], [5.91, 3.726, 7.65], [7.223, 2.691, 5.643], [8.555, 5.548, 0.402], [9.873, 10.206, 10.155], [1.023, 0.509, 9.552], [9.654, 7.47, 6.798], [2.284, 7.463, 0.924], [5.881, 2.176, 0.668], [4.629, 3.494, 9.59], [2.908, 5.155, 10.074], [1.404, 2.819, 2.053], [2.234, 2.958, 9.376], [3.121, 6.868, 3.281], [10.556, 1.336, 0.412], [6.169, 1.161, 2.803], [10.805, 1.334, 2.767], [8.672, 1.1, 1.822], [0.084, 8.684, 5.417], [2.424, 8.227, 5.342], [1.864, 1.319, 3.801], [4.78, 1.878, 6.157], [9.734, 1.457, 8.955], [5.928, 9.891, 8.229], [9.427, 8.104, 0.637], [10.911, 6.331, 5.094], [8.223, 8.038, 5.077], [0.76, 9.124, 0.317], [4.018, 1.465, 1.881], [4.621, 6.087, 1.255], [7.953, 10.878, 4.071], [4.732, 9.035, 1.267], [6.846, 7.627, 0.76], [3.219, 0.848, 8.088]], "Si": [[7.398, 7.248, 3.925], [2.38, 1.338, 9.381], [7.95, 4.993, 10.005], [0.79, 5.353, 6.024], [10.558, 0.592, 10.045], [5.764, 3.155, 6.133], [6.229, 8.814, 1.795], [7.525, 0.307, 2.61], [8.412, 6.968, 1.105], [10.46, 8.757, 10.63], [3.305, 1.374, 6.555], [3.13, 6.374, 1.75], [3.117, 6.832, 4.875]]}}, "structure_relaxed_by_dft": {"cubic_cell_side_angstrom": 11.1, "positions_angstrom": {"Al": [[6.234, 2.49, 10.114], [10.277, 6.512, 8.374], [5.498, 6.661, 10.961]], "B": [[7.689, 10.995, 5.397], [5.531, 5.659, 5.056], [2.251, 3.749, 1.531], [3.741, 6.002, 9.358], [8.267, 2.074, 6.325], [3.174, 3.792, 10.083], [0.97, 2.809, 6.49], [3.512, 1.867, 0.691], [5.76, 10.834, 9.284], [2.066, 0.152, 4.508], [2.035, 8.669, 0.354], [6.756, 9.628, 7.231], [8.445, 8.036, 6.442], [10.083, 2.081, 7.822], [10.634, 7.503, 5.716], [5.417, 1.648, 1.785], [1.025, 1.803, 2.877], [4.952, 4.285, 8.457], [1.367, 8.987, 4.973], [10.04, 1.254, 1.662], [4.289, 9.627, 0.058]], "O": [[4.242, 7.154, 9.836], [2.312, 2.633, 6.361], [4.267, 5.414, 8.188], [7.665, 3.445, 10.023], [0.532, 5.81, 7.55], [6.521, 5.749, 9.941], [10.711, 7.769, 9.441], [6.783, 5.935, 4.569], [6.161, 1.009, 9.217], [7.658, 8.568, 7.388], [6.268, 8.234, 3.287], [5.197, 10.285, 10.422], [5.174, 4.347, 5.215], [1.451, 10.087, 4.162], [0.273, 1.994, 7.34], [9.005, 5.504, 8.899], [9.117, 2.758, 7.12], [4.683, 6.694, 5.344], [2.974, 9.492, 10.879], [6.728, 10.247, 6.007], [8.468, 0.728, 6.167], [3.172, 3.262, 0.53], [3.271, 1.054, 10.766], [0.372, 3.823, 5.798], [2.857, 0.157, 5.622], [8.428, 6.905, 2.712], [2.305, 5.609, 5.521], [2.206, 5.035, 1.82], [7.191, 10.119, 1.683], [5.904, 3.743, 7.652], [7.234, 2.692, 5.667], [8.559, 5.585, 0.39], [9.915, 10.224, 10.152], [1.029, 0.516, 9.572], [9.682, 7.48, 6.818], [2.304, 7.475, 0.928], [5.889, 2.208, 0.674], [4.649, 3.513, 9.614], [2.932, 5.166, 10.111], [1.447, 2.816, 2.065], [2.249, 2.966, 9.409], [3.135, 6.872, 3.292], [10.583, 1.31, 0.415], [6.199, 1.188, 2.809], [10.846, 1.346, 2.769], [8.704, 1.089, 1.84], [0.095, 8.693, 5.444], [2.44, 8.24, 5.352], [1.881, 1.311, 3.81], [4.785, 1.887, 6.162], [9.763, 1.471, 8.988], [5.969, 9.927, 8.266], [9.424, 8.146, 0.616], [10.935, 6.339, 5.107], [8.239, 8.025, 5.097], [0.747, 9.113, 0.328], [4.037, 1.475, 1.885], [4.637, 6.095, 1.261], [7.949, 10.884, 4.072], [4.736, 9.062, 1.264], [6.847, 7.655, 0.76], [3.236, 0.862, 8.114]], "Si": [[7.415, 7.27, 3.924], [2.389, 1.343, 9.407], [7.961, 5.016, 10.021], [0.794, 5.362, 6.034], [10.589, 0.59, 10.065], [5.772, 3.162, 6.137], [6.232, 8.846, 1.795], [7.541, 0.31, 2.615], [8.42, 7.006, 1.093], [10.481, 8.773, 10.643], [3.316, 1.38, 6.576], [3.14, 6.385, 1.759], [3.133, 6.844, 4.889]]}}, "run_times": ["melt and quench on the learned potential PET-MAD-S 1.6 (with VASP's single points, to correct its pressure), 6 runs (99 atoms): 4,042 to 4,708 s each on 4 vCPUs (AMD EPYC).", "r²SCAN+rVV10 relaxation in VASP, 6 runs (99 atoms): 222 to 1,326 s each on 16 vCPUs (AMD EPYC, Intel Xeon).", "r²SCAN response to a field in VASP, 4 runs (99 atoms): 1,326 to 1,464 s each on 16 vCPUs (AMD EPYC).", "r²SCAN+rVV10 force constants in VASP, 4 runs (99 atoms): 348 to 759 s each on 16 vCPUs (AMD EPYC, Intel Xeon).", "r²SCAN+rVV10 elastic constants in VASP, 6 runs (99 atoms): 585 to 1,079 s each on 16 vCPUs (AMD EPYC, Intel Xeon).", "HSE06 levels in VASP, 4 runs (99 atoms): 91 to 177 s each on 16 vCPUs (AMD EPYC, Intel Xeon).", "r²SCAN optical spectrum in VASP, 4 runs (99 atoms): 394 to 546 s each on 16 vCPUs (AMD EPYC).", "r²SCAN response to a field in VASP (again, by damped steps, as the Born charges had missed their sum rule) (99 atoms): 2,325 s on 16 vCPUs (AMD EPYC)."]}